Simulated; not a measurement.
{"formula": "La2NiPt3Al4", "space_group": "P-4m2", "property": "plasma frequency and Fermi velocity", "method": {"name": "r²SCAN", "program": "The DFT code and BoltzTraP2 26.3.1", "known_error": "In our tests on 28 metals, its plasma frequencies missed the measured ones by 13% in the median and were mostly too high, most of all in the magnets Fe and FeSn, at 1.7 and 2.6 times the measured."}, "notes": ["BoltzTraP2 interpolated the bands from 660 irreducible k-points. The sums over the Fermi surface are at 300 K, without spin–orbit coupling. The plasma frequency is Drude's, unscreened. All electrons are taken to have one mean free path λ, which isn't calculated. Correlations that make electrons heavier are left out."], "structure": {"cell": {"a": 4.345, "c": 10.127}, "sites": [["La", "2g", 0, 0.5, 0.2444], ["Ni", "1a", 0, 0, 0], ["Pt", "1b", 0.5, 0.5, 0], ["Pt", "2g", 0, 0.5, 0.6334], ["Al", "1c", 0.5, 0.5, 0.5], ["Al", "1d", 0, 0, 0.5], ["Al", "2g", 0, 0.5, 0.8824]], "relaxed_in": "r²SCAN", "starting_structure": "a calculated one from the Alexandria database"}, "values": {"plasma_frequency_eV": 4.14, "rms_fermi_velocity_1e5_m_per_s": 4.1, "resistivity_times_mean_free_path_1e-16_ohm_m2": 12.7, "lowest_plasma_frequency_eV": 2.58, "highest_plasma_frequency_eV": 4.74, "resistivity_times_mean_free_path_along_best_axis_1e-16_ohm_m2": 9.66, "resistivity_times_mean_free_path_along_worst_axis_1e-16_ohm_m2": 35.3}, "ground_state": {"method": "r²SCAN", "program": "dft", "energy_above_hull_meV_per_atom": 45, "magnetic_order": "none"}, "notes_on_the_results": {"notes": ["The plasma frequency is 4.74 eV in the ab plane and 2.58 along c, with a root mean square of 4.14. On their own k-mesh, these sums have 0.75 states per eV and atom at the Fermi level.", "The resistivity times λ is 9.66 × 10⁻¹⁶ Ω m² in the ab plane and 35.3 along c, with a harmonic mean of 12.7."]}, "run_times": {"this_property": ["r²SCAN single point with band energies (10 atoms, 256 k-points, bands at 50 k-points): 24 s on 4 vCPUs (AMD EPYC).", "r²SCAN single point with band energies, 6 runs (10 atoms, 256 k-points): from 15 s (bands at 126 k-points) to 31 s (bands at 660 k-points) on 16 vCPUs (AMD EPYC), summing to 2.2 min.", "BoltzTraP2, band interpolation and Boltzmann transport, 4 runs (10 atoms): from 4 s (8 bands, 50 irreducible k-points) to 7 s (9 bands, 660 irreducible k-points) on 4 vCPUs (Intel Xeon), summing to 21 s.", "Together these used 38 vCPU-minutes."]}}